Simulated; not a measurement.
{"formula": "FeRh2Ir2", "space_group": "Immm", "property": "electric field gradients and quadrupole couplings", "method": {"name": "r²SCAN", "program": "dft", "known_error": "These runs use the DFT code's usual PAW data, as the ground state did."}, "notes": ["The gradients are for atoms at rest. Vzz is the tensor's principal value of largest size. A coupling is the size of eQVzz/h, for the isotope's tabulated quadrupole moment Q (Stone, IAEA, INDC(NDS)-0833, 2021).", "Spin–orbit coupling is left out, which can move the gradients at and beside Ir. In our tests it moved some heavy elements' by next to nothing, and Bi's in Bi₂Se₃ by over half.", "The gradients are those of the magnetic state, whose order, uneven filling of the orbitals or slight distortion can give a site a gradient or an asymmetry that the structure's symmetry forbids. Where it makes a site's atoms differ, the largest is given. An NQR line leaves out the hyperfine field of that order, which would split it.", "The remaining notes are on the crystal's structure and ground state.", "r²SCAN puts the magnetic metals Cr, Fe and Co too low in energy beside many of their compounds, so one that has been made can seem unstable, most of all where that element is among its competing phases.", "A non-collinear magnetic order, of which none was calculated, may be lower.", "r²SCAN can give a metal moments that are too large, or that the real one lacks, and can choose the wrong order."], "caution": "Some of these results are doubtful; see the notes after them.", "values": {"sites": {"Fe": {"Vzz_1e21_V_per_m2": 1.84, "asymmetry": 0.08}, "Rh": {"Vzz_1e21_V_per_m2": 1.75, "asymmetry": 0.55}, "Ir": {"Vzz_1e21_V_per_m2": -4.97, "asymmetry": 0.68, "Vzz_axis": "along a (towards a neighbouring Ir)", "isotope": "191Ir", "quadrupole_coupling_size_MHz": 98.0, "highest_NQR_line_MHz": 52.6}}}, "structure": {"cell": {"a": 2.71, "b": 3.728, "c": 13.499}, "sites": [["Fe", "2a", 0, 0, 0], ["Rh", "4i", 0, 0, 0.1992], ["Ir", "4i", 0, 0, 0.4031]], "relaxed_in": "r²SCAN", "starting_structure": "a calculated one from the Alexandria database"}, "ground_state": {"method": "r²SCAN", "program": "dft", "energy_above_hull_meV_per_atom": 55, "magnetic_order": "antiferromagnetic"}, "notes_on_the_results": {"notes": ["By Löwdin's projections in the DFT code, Ir's d orbitals hold 7.93 electrons, and dxy + dx²−y² − (dxz + dyz)/2 − dz² is 0.00, with z along the axis of Vzz. These counts move charge from anions to cations, so they compare only between sites with like neighbours, and to about 0.03 electron. A positive imbalance makes Vzz more positive, but uneven p orbitals, which aren't counted, often outweigh it.", "The gradient at Ir is less sure than the known error says.", "At Fe and Rh, a coarser mesh of k-points may change the gradient by up to a quarter, or by 0.04 × 10²¹ V/m² where it is small."]}, "run_times": {"this_property": ["r²SCAN single point with electric field gradients (10 atoms, 3,240 k-points, spin-polarised): 3.1 min on 16 vCPUs (Intel Xeon).", "r²SCAN single point with electric field gradients on a coarser k-mesh as a check (10 atoms, 1,500 k-points, spin-polarised): 48 s on 16 vCPUs (Intel Xeon).", "r²SCAN single point (10 atoms, 675 k-points, spin-polarised): 53 s on 16 vCPUs (AMD EPYC).", "Together these used 77 vCPU-minutes."]}}